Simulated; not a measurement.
{"formula": "YPt7Sb2P2", "space_group": "I4/mmm", "property": "orbital make-up of the electronic states", "method": {"name": "r²SCAN, with Löwdin's projections of the states", "program": "our DFT code", "known_error": "In our tests on 61 crystals, our DFT code and VASP agreed within 0.05 eV on a centre and 1 point on a share nine times in ten, but another choice of orbitals often changes a share by 10 to 60% of itself, and typically moves a centre by 0.1 eV, or by 0.3 for an early metal's d and 0.7 for a metal's p."}, "notes": ["Our DFT code projects the states on free atoms' orbitals, made orthogonal by Löwdin's method, and our own script averages over energy, so counts and shares are approximate.", "A shell's centre is the mean energy of the middle 80% of its filled states, over all its element's atoms, and its marks are the means around their 10% and 90% points. Its count includes its share of the bonds, so a formally empty shell has one too.", "Energies are from the Fermi level, and states are counted down to −12 eV, or −17 for Y 4d, Sb 5s, Sb 5p and P 3p. A shell may have gaps between its marks, so its centre is a mean and needn't be a level. Weight in a distant band can pull a mark far out, and the centre too.", "Densities of states are of both spins, and are converged to about 5%, except beside narrow peaks and in dips. Those at the Fermi level are averaged over about 0.1 eV, so beside a steep edge they take in its tail.", "The rest of the states lies in shells that aren't named, such as most elements' outer s, or in no orbital, as between the atoms. Most metals' empty p shells aren't projected on, so their neighbours' counts and shares take in part of that weight.", "The d shell of Y is wide enough to take in part of the neighbours' states, so its weight in the filled states and at the Fermi level can be too high.", "These states are calculated without spin–orbit coupling, which would split Pt 5d and Sb 5p."], "structure": {"cell": {"a": 3.94, "c": 29.411}, "sites": [["Y", "2a", 0, 0, 0], ["Pt", "2b", 0, 0, 0.5], ["Pt", "4e", 0, 0, 0.3028], ["Pt", "8g", 0, 0.5, 0.0748], ["Sb", "4e", 0, 0, 0.2113], ["P", "4e", 0, 0, 0.381]], "relaxed_in": "r²SCAN", "starting_structure": "a calculated one from the Alexandria database"}, "values": {"filled_shells": {"Y 4d": {"electrons_per_atom": 2.2, "centre_eV": -3.77, "lower_mark_eV": -6.3, "upper_mark_eV": -1.1}, "Pt 5d": {"electrons_per_atom": 8.9, "centre_eV": -3.76, "lower_mark_eV": -6.1, "upper_mark_eV": -1.9}, "Sb 5s": {"electrons_per_atom": 1.8, "centre_eV": -9.3, "lower_mark_eV": -11.2, "upper_mark_eV": -2.9}, "Sb 5p": {"electrons_per_atom": 3.1, "centre_eV": -3.51, "lower_mark_eV": -6.4, "upper_mark_eV": -0.7}, "P 3p": {"electrons_per_atom": 3.4, "centre_eV": -5.1, "lower_mark_eV": -7.4, "upper_mark_eV": -1.2}}, "states_at_the_fermi_level_per_eV_per_atom": 0.31, "mean_states_per_eV_per_atom_in_ranges_from_the_fermi_level": {"−1.5 to 0 eV": 0.4, "−0.3 to 0 eV": 0.31, "0 to 0.3 eV": 0.28, "0 to 1.5 eV": 0.36}, "shares_at_the_fermi_level_percent": {"Pt 5d": 35, "Sb 5p": 23, "P 3p": 19, "Sb 5s": 3, "Y 4d": 3, "the rest": 18}, "states_at_the_fermi_level_per_eV_per_atom_of_its_element": {"Y 4d": 0.1, "Pt 5d": 0.19, "Sb 5s": 0.06, "Sb 5p": 0.42, "P 3p": 0.34}}, "ground_state": {"method": "r²SCAN", "program": "our DFT code", "energy_above_hull_meV_per_atom": 8, "magnetic_order": "none"}, "notes_on_the_results": {"notes": ["Within 1.5 eV of the Fermi level the density of states, per eV and atom and averaged over about 0.1 eV, is highest (0.69) at −1.40 eV. Within 1.5 eV of the Fermi level it is lowest (0.28) at −0.35 eV."]}, "run_times": {"this_property": ["Our DFT code, r²SCAN single point with density of states (12 atoms, 9×9×9 k-mesh, 17×17×17 k-mesh for the density of states): 52 s on 16 vCPUs (AMD EPYC)."]}}